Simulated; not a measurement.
{"fragment": "NBN", "formula": "BN2", "face": "Rh(211)", "about": "Part of a survey of atoms and small clusters of C, B, Si and P, some with N or O, which a precursor or co-reactant might leave in the thermal atomic layer deposition of Rh on itself. The slab was cut from the crystal at rev-vdW-DF2's lattice (a = 3.811 Å), and is 8.4 Å thick, with its lowest 50% of atoms held. It has (111) terraces three atoms wide, between (100) steps. In rev-vdW-DF2's tests of this slab with Cl, CO and an adatom, a finer k-mesh than the energies' moved an energy of adsorption by up to 0.02 eV (1.3%), a wider cell (where the site was the same) by 0.006 eV (0.4%), and more held layers by 0.03 eV (1.7%), where the percentages are of those energies' mean size. The clean slab has no moment in rev-vdW-DF2, but r²SCAN+rVV10 has a magnetic state that is 2 meV an atom lower, which isn't used.", "method": "Plane-wave PAW DFT. rev-vdW-DF2 made the structures and vibrations, from starts that learned potentials proposed, and r²SCAN+rVV10, optB88-vdW and RPBE are single points on those structures. optB88-vdW is close kin to rev-vdW-DF2, so their agreement shows little, and RPBE has no dispersion, so it binds large fragments too weakly. A star marks what is adsorbed. Each fragment is alone in its cell on a clean face, where a film that grows is crowded and rough. Energies are electronic, with no zero-point energy unless they say so. The slab is Rh72, with its lowest 36 atoms held, in a cell of 1.07 nm² by 22.5 Å, with a dipole correction. Its k-mesh is 2×2 shifted for structures and 3×3 for energies, which are extrapolated from a Gaussian smearing of 0.2 eV. Each energy had a search for lower electronic states. rev-vdW-DF2's also tested for a magnet, and the other methods have spin only where it found one. Free molecules and solids were relaxed in rev-vdW-DF2 too, in cells and meshes of their own, and each method has one cutoff for them and the slab. Atoms count as bonded within 1.22 times the sum of their covalent radii plus 0.1 Å, and hollows of different stacking aren't told apart. Wavenumbers are with the slab held still, so by the reduced mass the stretch of a bond to one of its atoms is too low, by up to about half where that atom is much the lighter.", "search": "The learned potential PET-MAD relaxed 112 starts, which were made by docking it at random sites. It then tried 64 changes to the lowest. Another learned potential relaxed 144 more starts. DFT relaxed 2 of the proposed structures.", "known_errors": ["Against 9 binding energies of H, O and small molecules on Ru, Rh and Ir, derived from measurements, the mean absolute error was 0.33 eV (29% of the mean size) in rev-vdW-DF2, 0.49 (43%) in r²SCAN+rVV10, 0.33 (29%) in optB88-vdW and 0.29 (25%) in RPBE. In rev-vdW-DF2, all of them were too strong. RPBE's error is mostly that of NH₃ and two alkanes, which it binds too weakly or not at all. In rev-vdW-DF2, 7 differences between them of over 0.2 eV (0.61 on average) were 25% off, and 100% had the right sign. So rev-vdW-DF2 missed our pass mark (0.2 eV and 25%, with differences under 50% off and 85% right in sign). Trends between faces are barely tested. No measured case had a halogen, a precursor or a large ligand, or was on Mo or a compound.", "No measured case had B, Si, P, a bare cluster or a C–C scission, and the error in an energy of formation grows with each atom.", "A random 75 early fragments were searched again, about three times as hard and from another seed. In rev-vdW-DF2 that found a state over 0.1 eV lower (3% of a mean formation energy) in 6 of them, by at most 0.8 eV. The larger ones among them had had about 50 to 65 starts on PET-MAD, where later ones have 112."], "formation_energy_eV": {"reaction": "2 NH3(g) + BH3(g) → NBN* + 4.5 H2(g)", "rev-vdW-DF2": -1.22, "r²SCAN+rVV10": -1.18, "optB88-vdW": -1.11, "RPBE": -0.08, "range": "1.14 eV, 127% of their mean size (0.11 eV without RPBE)", "signs": "agree"}, "in_rev-vdW-DF2": {"bonded": "N to 3 Rh; B to 4 Rh; N to 2 Rh", "bonds_to_the_slab_Å": {"N1–Rh(s)": [1.96, 2.06, 2.12], "B2–Rh(s)": [2.17, 2.35, 2.5, 2.56], "N3–Rh(s)": [1.95, 1.97]}, "own_bonds_Å": {"N1–B2": 1.45, "B2–N3": 1.43}, "bader_charge_e": -0.95, "bader_charges_e": {"N1": -1.29, "B2": 1.64, "N3": -1.3}, "work_function_eV": {"clean": 5.15, "with_it": 5.32}, "d_band_centre_of_the_bonded_atoms_when_clean_eV": -1.78, "largest_move_of_a_slab_atom_Å": 0.15, "wavenumbers_cm-1": "217 234 335 394 425 476 554 795 1227", "poses_and_their_eV_above_it_on_the_structures_mesh": [["N to 3 Rh; B to 4 Rh; N to 2 Rh", 0.0], ["N to 2 Rh; B to 4 Rh; N to 3 Rh", 0.28]], "structure_Å": "N1 0.00 0.00 0.32; B2 -1.42 -0.26 0.39; N3 -2.40 -1.08 1.04; Rh(s) -0.55 -1.01 -1.45; Rh(s) -0.25 1.70 -0.63; Rh(s) 1.84 -0.12 -0.59; Rh(s) -2.66 0.75 -1.32; Rh(s) -1.98 -2.74 0.08; Rh(s) -4.11 -0.94 0.10"}, "run_times": ["a search for a fragment's poses with the learned potential PET-MAD (75 atoms): 400 s on 16 vCPUs (AMD EPYC).", "relaxations with a learned potential, and not DFT (75 atoms): 9 s on one shared H100.", "rev-vdW-DF2 relaxation of a slab, 3 runs (72 to 75 atoms): 34 to 146 s each on 16 vCPUs (AMD EPYC, Intel Xeon).", "rev-vdW-DF2 single point on a slab, with a search for lower electronic states, 3 runs (72 to 75 atoms): 15 to 471 s each on 16 vCPUs (AMD EPYC, Intel Xeon).", "r²SCAN+rVV10 single point on a slab, with a search for lower electronic states, 2 runs (72 to 75 atoms): 139 to 219 s each on 16 vCPUs (AMD EPYC, Intel Xeon).", "optB88-vdW single point on a slab, with a search for lower electronic states, 2 runs (72 to 75 atoms): 33 to 48 s each on 16 vCPUs (AMD EPYC).", "RPBE single point on a slab, with a search for lower electronic states, 2 runs (72 to 75 atoms): 38 to 187 s each on 16 vCPUs (AMD EPYC, Intel Xeon).", "rev-vdW-DF2 force constants of an adsorbate by finite differences in the DFT code (75 atoms): 545 s on 16 vCPUs (Intel Xeon)."]}